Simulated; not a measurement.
{"formula": "Ga2S3", "space_group": "Cc", "property": "a first look at the phonon spectrum and its stability", "method": {"name": "harmonic phonons in a learned potential, starting from the crystal as relaxed in r²SCAN", "program": "the learned potential PET-OMAD", "settings": {"potential": "PET-OMAD"}, "run_in": "PET-OMAD", "by_quantity": ["standard entropy: PET-OMAD, harmonic, on a structure that the potential relaxed and DFT didn't, at 298 K", "heat capacity: PET-OMAD, harmonic, at constant volume, on a structure that the potential relaxed and DFT didn't, at 298 K", "highest phonon at Γ without LO–TO splitting: PET-OMAD, harmonic, on a structure that the potential relaxed and DFT didn't"], "in_general": "The potential, and not DFT, relaxes the crystal. Force constants come from moving each atom in a supercell. A potential has no electric fields or spins, so the LO–TO splitting is missing. In PET-MAD, 14 of 217 non-magnetic crystals known at room temperature have imaginary modes, and nine in ten of the stable ones' entropies lie within 8% of measured ones (CRC Handbook; Robie and Hemingway, 1995). The potential gives the forces, and no DFT is run. Our own scripts relax the crystal, and find the force constants and frequencies at the calculated wavevectors. phonopy interpolates, and the scripts sum over its modes."}, "notes": ["Dispersion: every mode's frequency in cm⁻¹ along three lines from Γ, in the reciprocal axes of the conventional cell, up to the wave that doubles the primitive cell. A point with * is interpolated."], "values": {"has_no_imaginary_phonon_by_a_learned_potential": true, "lowest_optical_phonon_at_Γ_(negative_if_imaginary)_by_a_learned_potential_in_cm⁻¹": 70, "highest_phonon_at_Γ_without_the_LO_shift_by_a_learned_potential_in_cm⁻¹": 393, "lowest_phonon_among_the_waves_that_double_the_cell_(negative_if_imaginary)_by_a_learned_potential_in_cm⁻¹": 48, "most_imaginary_phonon_(negative_or_0_if_there_is_none)_by_a_learned_potential_in_cm⁻¹": 0, "top_of_the_phonon_spectrum_by_a_learned_potential_in_cm⁻¹": 414, "mean_phonon_frequency_by_a_learned_potential_in_cm⁻¹": 221, "ratio_of_the_lowest_phonon_gap's_upper_edge_to_its_lower_(1_if_there_is_no_gap)_by_a_learned_potential": 1.33, "zero-point_energy_by_a_learned_potential_in_meV_per_atom": 41.1, "vibrational_entropy_at_298_K_by_a_learned_potential_in_J/(K·mol_of_atoms)": 29.3, "harmonic_heat_capacity_at_298_K_by_a_learned_potential_in_J/(K·mol_of_atoms)": 22.3}, "structure": {"cell": {"a": 11.254, "b": 6.459, "c": 7.059, "beta": 121.07}, "sites": [["Ga", "4a", 0, 0.0663, 0], ["Ga", "4a", 0.159, 0.4024, 0.4902], ["S", "4a", 0.0304, 0.4128, 0.1076], ["S", "4a", 0.202, 0.0894, 0.6343], ["S", "4a", 0.3631, 0.4129, 0.117]], "relaxed_in": "r²SCAN", "starting_structure": "a measured one from the Crystallography Open Database"}, "notes_on_the_results": {"notes": ["Harmonic phonons in the learned potential PET-OMAD, which learned PBEsol, from moving each atom in a supercell at least 14 Å across. The potential itself relaxed the crystal, to 21.33 Å³ per atom, and every value here is for that structure, which DFT didn't relax. The potential has no electric fields, so a polar insulator's LO–TO splitting is missing, and the top of its spectrum may be too low.", "Stability: no mode is imaginary at the wavevectors that were calculated, and the interpolation finds none between them, though it can miss a weak instability to a uniform strain.", "At Γ the optical modes are at 70, 78, 83, 95, 109, 109, 134, 138, 138, 149, 165, 222, 260, 272, 280, 295, 310, 316, 318, 321, 332, 333, 335, 376, 378, 391 and 393 cm⁻¹. The whole spectrum's top is 414 cm⁻¹.", "On the zone's boundary, where a wave doubles the cell, the lowest mode at each point is 48 cm⁻¹ at q = (1/2, 1/2, 0), 56 cm⁻¹ at q = (0, 0, 1/2), 59 cm⁻¹ at q = (1/2, 1/2, 1/2), 59 cm⁻¹ at q = (1, 0, 0) and 66 cm⁻¹ at q = (1, 0, 1/2). The softest has 63% of its kinetic energy on Ga and 37% on S. Here q is in the reciprocal axes of the conventional cell.", "Branches, with each element's share of their kinetic energy: 14 from 0 to 165 cm⁻¹ (58% Ga, 42% S); 4 from 220 to 280 cm⁻¹ (66% S, 34% Ga); 8 from 295 to 352 cm⁻¹ (83% S, 17% Ga); 4 from 375 to 414 cm⁻¹ (70% S, 30% Ga). The widest gap between them spans 55 cm⁻¹. The lowest gap runs from 165 to 220 cm⁻¹, and the frequency of its upper edge is 1.33 times that of its lower edge.", "The mean frequency is 221 cm⁻¹. By element it is 174 for Ga and 252 for S. At 298 K the root-mean-square displacement along one axis, averaged over all directions, is 0.109 Å for Ga and 0.115 Å for S.", "The zero-point energy is 41.1 meV per atom, and the vibrational free energy, with it, is −5 meV per atom at 298 K, −125 at 600 K and −342 at 1000 K. At 298 K the entropy is 29.3 and the heat capacity at constant volume 22.3 J/(K·mol of atoms), which is 89% of 3R. These leave out anharmonicity, thermal expansion and any part of the electrons or spins.", "Along (ζ, 0, 0), ζ = 0: 0 (×3), 70, 78, 83, 95, 109, 109, 134, 138, 138, 149, 165, 222, 260, 272, 280, 295, 310, 316, 318, 321, 332, 333, 335, 376, 378, 391, 393; ζ = 1/2*: 32, 43, 55, 71, 83, 86, 100, 108, 118, 124, 134, 141, 141, 161, 228, 260, 265, 275, 299, 313, 314, 321, 326, 333, 336, 350, 376, 387, 392, 401; ζ = 1: 59, 66, 70, 75, 91, 100, 107, 110, 112, 124, 125, 133, 145, 152, 241, 252, 262, 270, 302, 311, 314, 324, 327, 331, 338, 348, 377, 390, 392, 400.", "Along (0, ζ, 0), ζ = 0: as above; ζ = 1/2*: 51, 62, 76, 78, 82, 88, 95, 106, 111, 114, 124, 138, 147, 157, 231, 260, 271, 277, 302, 306, 316, 323, 325, 330, 336, 342, 378, 385, 395, 412; ζ = 1: 59, 66, 70, 75, 91, 100, 107, 110, 112, 124, 125, 133, 145, 152, 241, 252, 262, 270, 302, 311, 314, 324, 327, 331, 338, 348, 377, 390, 392, 400.", "Along (0, 0, ζ), ζ = 0: as above; ζ = 1/4*: 25, 34, 66, 69, 75, 87, 97, 116, 117, 130, 137, 144, 146, 161, 220, 248, 270, 275, 311, 311, 315, 319, 323, 334, 338, 340, 378, 378, 392, 393; ζ = 1/2: 56 (×2), 61 (×2), 96 (×2), 116 (×2), 128 (×2), 132 (×2), 153 (×2), 227 (×2), 270 (×2), 312 (×2), 319 (×2), 332 (×2), 346 (×2), 379 (×2), 393 (×2)."]}, "run_times": {"this_calculation": ["The learned potential PET-OMAD, relaxation, and finite-displacement phonons in a supercell (240 atoms, 60 displacements): 35 s on 4 vCPUs (AMD EPYC).", "phonopy, phonon spectrum and thermal properties from given force constants (10 atoms): 2 s on 4 vCPUs (AMD EPYC).", "phonopy, phonon dispersion from given force constants (10 atoms): 1 s on 4 vCPUs (AMD EPYC).", "Together these used 2.5 vCPU-minutes."]}}